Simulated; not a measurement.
{"property": "capture of carriers at a defect's level", "host": "crystalline InGaZnO₄, with Ga and Zn ordered in rows", "formula": "InGaZnO4", "space_group": "P2/m", "defect": "W on a site of In next to a vacancy of Ga", "symbol": "W_In–v_Ga", "level": "(0/-1)", "lies_on": "site 2 of In's 2 kinds (6 O at a mean 2.19 Å in the crystal)", "series": ["Capture at the levels of W_In–v_Ga in crystalline InGaZnO₄, with Ga and Zn ordered in rows", "Capture at the (0/-1) level of W_In in crystalline InGaZnO₄, with Ga and Zn ordered in rows, alone and with a neighbouring defect", "Capture at the (0/-1) level of v_Ga in crystalline InGaZnO₄, with Ga and Zn ordered in rows, alone and with a neighbouring defect"], "method": "Every value is calculated by DFT, and not measured, in our plane-wave PAW DFT code. Each is under its method's name: the screened hybrid HSE06; DD-r²SCAN, which is r²SCAN with a share of 1/ε∞ = 0.247 of unscreened exact exchange; the middle-range hybrid HISS; or plain r²SCAN, whose gap is too narrow. The cell has 168 sites, on r²SCAN's lattice, with one mean-value k-point and smooth cutoffs centred on 510 eV (HSE06 and HISS) and 540 eV (DD-r²SCAN and r²SCAN). Each charge's start came from a search of many sites, shapes and spins in r²SCAN and HSE06, on an earlier build. HSE06 relaxed those starts. To find two states that a downhill path joins, one charge's structure is then given the other charge and relaxed. Each method relaxed both states at those spins, and followed each along the line through the minima, with closed shells kept unpolarised. Lower electronic states were searched for at both minima's structures, and not at the other points. The points take a looser SCF tolerance than the default, which moved a test's energy by under 0.2 meV. Where the carrier leaves its orbital on the defect, the difference of the two curves is extended as a straight line. Levels have Kumagai and Oba's correction (Phys. Rev. B 89, 195205), and count from that method's own band edges. The ions beyond the cell are added, as a second vibration that a point charge displaces, to the relaxation energies, Huang–Rhys factors, light, barriers and cross-sections. Cross-sections follow Alkauskas, Yan and Van de Walle (Phys. Rev. B 90, 075202), on each method's anharmonic curves. All take HSE06's electron–phonon coupling with the bands within 26 meV of the edge, uncorrected for the cell's charge, and a point charge's Sommerfeld factor at HSE06's harmonic mean mass. That analysis is by our own code. There is no spin–orbit coupling, dispersion term, vibrational entropy or narrowing of the gap by vibrations.", "lab_check": {"result": "This kind missed most of the marks that were set before it was compared with measurements. Only its levels passed. The figures are HSE06's, mostly for Si, Ge and GaN, and no gate oxide or silicon nitride was checked.", "levels": "Passed in HSE06 and DD-r²SCAN, and missed in the other two. 55 of 57 were found, and missed by 0.13 eV on average (10% of the gap), and by up to 0.67. DD-r²SCAN's missed by 0.13, HISS's by 0.18 and r²SCAN's by 0.28. Differences within a host missed by 0.14 eV, which is 90% of their mean size, though those over 0.2 eV had the right sign in 93% of pairs. The only three in oxides (Ga₂O₃ and ZnO) were all about 0.4 eV too shallow (34 to 71% of their depth). HSE06's gaps of GaN and AlN are 8% too narrow, and the other hybrids' 5 to 16% too wide. Oxides' gaps may be further off.", "relaxation_energies": "Missed. 20 were too large by 0.17 eV on average (53% of the measured mean), as an offset and not a factor, and the other hybrids' were larger still. In GaN about 0.07 eV of that comes from how the measured ones are defined. Changes within a host were good to 28%, and those over 0.1 eV had the right sign in 96% of pairs. Ten phonon energies were 37% too low, largely as they leave out the ions beyond the cell.", "light": "Missed. All 16 energies were too low, by 0.45 eV on average (17%; DD-r²SCAN's missed by 12% and HISS's by 11%) and by up to 1.3 in ZnO, though changes over 0.2 eV within a host all had the right sign. Ten widths in GaN were within 11% on average, but their order was unreliable.", "cross_sections": "Missed badly. 30 of 44 got a value. The 16 that release under three times their relaxation energy were off by a median factor of 10, and by up to 10⁵. The other 14 were off by a median factor of about 6,000, and by up to 10¹⁰ or more, nearly all too low, as were all 7 at attractive centres.", "barriers": "Missed. The cross-sections' own had a value for only 11, which missed by 0.02 eV on average, or as much as their size. Of the 16 classical barriers on the curves, 8 were under 0.1 eV, and the rest were 0.12 to 2.3 eV. So a high barrier or a small cross-section here doesn't show that the real capture is slow."}, "known_error": "A random sample, of 69 levels of 25 defects, was repeated in HSE06 in a cell about twice as large, at one k-point. In gaps over 2 eV the levels moved by 0.3% of the gap on average, the relaxation energies by 1.5% of their mean and the barriers by 5% of theirs. In narrower gaps those were 1.3%, 7% and 27%, the last mostly in a few cases. Cross-sections typically moved under twofold, but at worst by over 10⁵ (in Ge). By the later, fuller set of those repeats, about one in nine distances between the minima, and one in seven Huang–Rhys factors, moved by 10% or more. Searching 26 crossings in all coordinates changed their barriers by about 20% of their mean, and lowered 5 by over 0.1 eV. In a small cell, VASP's HSE06 repeated 172 sums of the two relaxation energies to 0.3% of their mean in the wider gaps, and to 0.5% in the narrower. In one more it ended in another electronic state, and was 55% higher. A barrier that rests on an extended curve is rough. Searching 61 defects again, with three times the random moves, found a lower state at 7 of their 183 stable charges (4%).", "definitions": "Q is the mass-weighted distance along the straight line from the higher charge's minimum (x = 0) to the lower's (x = 1). A charge's relaxation energy is its energy at the other's structure above its own minimum. Its phonon energy is from the cell's curvature along Q about that minimum, and its Huang–Rhys factor counts the phonons in its relaxation. A barrier on the curves is the least classical energy at which the two states meet, with the carrier at its band's edge. Tunnelling or a crossing off the line can make a real activation energy far lower, and a repulsive centre's field adds to it. Marcus's is (released − λ)²/4λ, for the mean relaxation energy λ, where the two are within twofold. A capture is inverted if it releases more than the final charge's relaxation energy. Light's energies are vertical ones, between the level and that band's edge. They're given where they lie in the gap and both charges keep the carrier on the defect, and don't show that it glows. A width is at half height, for a Gaussian. It takes one vibration along the line for all those in the cell, and so is narrower than they would give wherever soft and stiff ones both take part. A cross-section is for direct capture by many phonons alone, into one final structure, and is the coefficient over √(3kT/m), with the density-of-states mass. It leaves out capture through excited or hydrogen-like states, other vibrations, Auger capture and light, so a real one can be far larger. The carrier is taken to be in its band, though many oxides trap holes by themselves. A host's atom between the sites, with an empty site beside it, has sometimes just swung aside by about 1 Å, with its bonds whole. A small v is a vacancy.", "notes_with_values_in_HSE06_unless_they_name_another_method": ["Some of these results are doubtful; see the notes after them."], "band_gap_eV": {"HSE06": 3.02, "DD-r²SCAN": 4.08, "HISS": 4.04, "r²SCAN": 1.79}, "level_above_valence_band_eV": {"HSE06": 2.86, "DD-r²SCAN": 3.29, "HISS": 3.21, "r²SCAN": 2.08}, "distance_between_the_minima_u½Å": {"HSE06": 4.89, "DD-r²SCAN": 4.35, "HISS": 3.22, "r²SCAN": 4.85}, "longest_move_of_an_atom_Å": {"HSE06": 0.47, "DD-r²SCAN": 0.39, "HISS": 0.18, "r²SCAN": 0.49}, "part_of_each_relaxation_energy_from_ions_beyond_the_cell_eV": 0.26, "states": [{"charge": 0, "net_spin_μB": 0, "structure_in_HSE06": "One W lies on a 6-fold site of In, with 6 O at 1.78 to 2.15 Å. A 5-fold site of Ga is empty, 3.51 Å from the W. Of the host's other atoms, these have drawn together: O–In from 3.38 to 2.37 Å.", "relaxation_energy_eV": {"HSE06": 1.1, "DD-r²SCAN": 1.17, "HISS": 1.22, "r²SCAN": 0.97}, "phonon_energy_meV": {"HSE06": 20, "DD-r²SCAN": 22, "HISS": 30, "r²SCAN": 20}, "Huang_Rhys_factor": {"HSE06": 45.0, "DD-r²SCAN": 44.0, "HISS": 36.0, "r²SCAN": 40.0}}, {"charge": -1, "net_spin_μB": 1, "structure_in_HSE06": "One W lies on a 6-fold site of In, with 6 O at 1.80 to 2.10 Å. A 5-fold site of Ga is empty, 3.53 Å from the W. Of the host's other atoms, these have drawn together: O–In from 3.38 to 2.38 Å.", "relaxation_is_a_rough_one_from_an_extended_curve_in": "HSE06 and r²SCAN", "relaxation_energy_eV": {"HSE06": 1.14, "DD-r²SCAN": 1.22, "HISS": 1.23, "r²SCAN": 0.9}, "phonon_energy_meV": {"HSE06": 20, "DD-r²SCAN": 22, "HISS": 28, "r²SCAN": 19}, "Huang_Rhys_factor": {"HSE06": 47.0, "DD-r²SCAN": 47.0, "HISS": 38.0, "r²SCAN": 38.0}}], "electron_capture": {"reaction": "W_In–v_Ga(0) + e⁻ → W_In–v_Ga(-1)", "centre": "neutral", "energy_released_eV": {"HSE06": 0.16, "DD-r²SCAN": 0.79, "HISS": 0.83, "r²SCAN": -0.28}, "barrier_on_the_curves_eV": {"DD-r²SCAN": 0.04, "HISS": 0.03}, "Marcus's_barrier_eV": {"HSE06": 0.21, "DD-r²SCAN": 0.03, "HISS": 0.03, "r²SCAN": 0.4}, "absorbed_light_that_frees_the_carrier_eV": {"HSE06": 1.25, "DD-r²SCAN": 1.96, "HISS": 2.05, "r²SCAN": 0.69}, "direct_multiphonon_cross_section_at_300_K_cm²": {"HSE06": 3e-18, "DD-r²SCAN": 4.9e-15, "HISS": 3.4e-15, "r²SCAN": 7.1e-22}, "its_range_among_the_hybrids_in_decades": 3.2, "in_HSE06": {"coupling_eV_per_u½Å": 0.033, "coupling_taken_at": "W_In–v_Ga(-1)", "Sommerfeld_factor_at_300_K": 1.0, "coefficient_at_300_K_cm³_per_s": 7e-11, "cross_section_cm²": {"150 K": 6.9e-21, "450 K": 2.8e-17}, "its_activation_energy_near_300_K_eV": 0.17}}, "hole_capture": {"reaction": "W_In–v_Ga(-1) + h⁺ → W_In–v_Ga(0)", "centre": "attractive", "energy_released_eV": {"HSE06": 2.86, "DD-r²SCAN": 3.29, "HISS": 3.21, "r²SCAN": 2.08}, "Marcus's_barrier_eV": {"HSE06": 0.68, "DD-r²SCAN": 0.92, "HISS": 0.81, "r²SCAN": 0.35}, "emitted_light_eV": {"HSE06": 1.77, "DD-r²SCAN": 2.12, "HISS": 2.0, "r²SCAN": 1.1}, "its_width_at_0_K_eV": {"HSE06": 0.41, "DD-r²SCAN": 0.43, "HISS": 0.48, "r²SCAN": 0.39}, "doubts_on_the_cross_section": "An attractive centre often captures much faster through its hydrogen-like states.", "direct_multiphonon_cross_section_at_300_K_cm²": {"HSE06": "under 1e-24", "DD-r²SCAN": "under 1e-24", "HISS": "under 1e-24", "r²SCAN": 6.7e-20}, "in_HSE06": {"coupling_eV_per_u½Å": 0.0077, "coupling_taken_at": "W_In–v_Ga(-1)", "Sommerfeld_factor_at_300_K": 18.0}}, "agreement_between_methods": {"the_level_lies": {"in the gap's upper half": "HSE06, DD-r²SCAN and HISS", "outside the gap": "r²SCAN"}, "the_lower_barrier_on_the_curves_is": {"the electron's": "HSE06, DD-r²SCAN, HISS and r²SCAN"}, "the_electron's_capture_is": {"not inverted": "HSE06, DD-r²SCAN, HISS and r²SCAN"}, "the_hole's_capture_is": {"inverted": "HSE06, DD-r²SCAN, HISS and r²SCAN"}, "range_of_λ_among_the_hybrids_as_percent_of_its_mean": 9}, "atoms_in_HSE06": {"orbital_that_takes_the_carrier": "By Löwdin's projections at x = 0.5 and one k-point, which can make like atoms differ, it has 66% on W1 (mostly d), and 1% on the half of the atoms that is furthest from the defect.", "bonds_and_near_distances_that_change_most_Å_from_0_to_-1": ["O11–In1 2.513 → 3.229", "In1–O3 2.532 → 2.194", "Ga1–O2 2.291 → 2.090", "Ga1–O12 1.990 → 2.143", "O2–W1 1.853 → 2.000", "O3–W1 1.920 → 2.064", "O8–O1 3.322 → 3.396", "O10–O1 4.835 → 4.908", "O9–O1 3.136 → 3.181"], "shortest_distances_between_a_vacancy's_neighbours_Å": ["O–O 2.99 → 2.99 (2.61 in the perfect crystal)", "O–O 3.14 → 3.18 (2.85 in the perfect crystal)", "O–O 3.18 → 3.18 (2.72 in the perfect crystal)", "O–O 3.22 → 3.21 (2.72 in the perfect crystal)", "O–O 3.32 → 3.40 (2.85 in the perfect crystal)", "O–O 3.44 → 3.46 (2.91 in the perfect crystal)"], "columns": "atom | place at x = 0, in Å from the defect's middle | move to x = 1, in Å | moments at x = 0 and 1, in μB | Bader charges likewise", "nearest_atoms": ["W1 | 0.01 0.92 -1.50 | 0.00 0.04 0.00 | 0.00 0.79 | 3.21 2.87", "O1 | 0.09 -0.62 -0.59 | -0.05 -0.03 -0.08 | 0.00 -0.02 | -1.10 -1.14", "O2 | -1.29 1.86 -0.57 | -0.19 -0.01 0.07 | 0.00 0.04 | -1.22 -1.30", "O3 | -1.38 0.16 -2.59 | -0.20 -0.01 0.03 | 0.00 0.03 | -1.27 -1.31", "O4 | 1.46 1.82 -0.62 | 0.05 0.04 0.04 | 0.00 0.04 | -1.26 -1.29", "O5 | 1.49 0.18 -2.69 | 0.08 -0.01 0.02 | 0.00 0.03 | -1.33 -1.33", "O6 | -1.78 -1.94 1.97 | -0.01 -0.01 0.00 | 0.00 0.00 | -1.29 -1.30", "O7 | 0.04 2.71 -2.70 | -0.04 -0.05 0.03 | 0.00 0.00 | -1.34 -1.34", "O8 | 1.83 -2.03 1.85 | 0.00 0.01 0.00 | 0.00 0.00 | -1.30 -1.31", "O9 | -0.04 1.24 1.93 | 0.02 -0.02 -0.03 | 0.00 0.00 | -1.29 -1.30", "O10 | -0.07 -0.96 4.22 | 0.00 0.00 0.00 | 0.00 0.00 | -1.32 -1.32", "Ga1 | -1.66 1.96 1.69 | 0.03 -0.02 -0.10 | 0.00 0.01 | 1.98 1.98", "In1 | -3.38 1.01 -1.30 | 0.04 -0.04 -0.25 | 0.00 0.02 | 1.99 1.97", "O11 | -3.21 1.10 1.20 | -0.04 -0.05 0.47 | 0.00 0.00 | -1.33 -1.34", "O12 | -1.89 1.95 3.66 | 0.10 0.02 0.06 | 0.00 0.00 | -1.35 -1.35"]}, "curves_in_HSE06": {"columns": "x | Q in u½Å | the cell's energy in eV above its own minimum, of W_In–v_Ga(0) | of W_In–v_Ga(-1). Brackets mark a point that the curve leaves out, as one charge's electrons are changing their state there or before it, and a dash one that wasn't obtained.", "points": ["-0.99 | -4.84 | 2.697 | –", "-0.81 | -3.96 | 1.481 | –", "-0.60 | -2.94 | 0.664 | –", "-0.38 | -1.86 | 0.221 | (1.214)", "0.00 | 0.00 | 0.000 | (0.842)", "0.25 | 1.22 | 0.065 | 0.507", "0.50 | 2.45 | 0.234 | 0.239", "0.75 | 3.67 | 0.489 | 0.065", "1.00 | 4.89 | 0.837 | 0.000", "1.38 | 6.74 | 1.618 | 0.199", "1.63 | 7.98 | 2.442 | 0.664", "1.86 | 9.10 | 3.552 | 1.477", "2.06 | 10.07 | 5.001 | 2.694"]}, "host_crystal": {"primitive_cell_Å": ["6.6346 0.0248 0.0275", "-1.6479 2.8543 0.0000", "1.6985 0.9806 8.6074"], "supercell_matrix": [[-2, -3, 1], [0, 3, -1], [-1, -3, -1]], "nearest_image_Å": 13.2, "means_over_directions_in_r²SCAN": {"optical_permittivity": 4.05, "static_permittivity": 11.9, "mean_longitudinal_optical_phonon_meV": 70}, "masses_of_one_band_and_valley_in_HSE06": {"electron": {"density_of_states": 0.25, "harmonic_mean": 0.25}, "hole": {"density_of_states": 2.1, "harmonic_mean": 1.7}}}, "notes_on_the_results": {"notes_with_values_in_HSE06_unless_they_name_another_method": ["This W_In–v_Ga(0) lies 0.05 eV above the lowest that was found at that charge. The level between the two charges' lowest states is at 2.92 eV from the valence band's edge.", "The search for starts, in HSE06 or r²SCAN, met a state a little under its own lowest W_In–v_Ga(0), at this charge or another, in which the host had rearranged further or another defect had formed. That state wasn't taken as a start.", "When the lowest W_In–v_Ga(0) was given an electron, it relaxed to a state 0.24 eV above the lowest W_In–v_Ga(-1).", "In r²SCAN the level lies outside the gap, so one of the two charges would give up its carrier to a band."]}, "run_times": ["HSE06 relaxation and search for lower electronic states in our DFT code, 4 runs (167 atoms): 24 to 46 s each on one H100.", "HSE06 in our DFT code: both charges' relaxations, the points of both curves, and the searches for lower electronic states (167 atoms): 239 s on one H100.", "HSE06 relaxation of the perfect supercell, and band edges in the primitive cell, in our DFT code (168 atoms): 20 s on one H200.", "HSE06 electron–phonon couplings with the band edges in our DFT code (167 atoms): 166 s on one H100.", "DD-r²SCAN in our DFT code: both charges' relaxations, the points of both curves, and the searches for lower electronic states (167 atoms): 331 s on one H100.", "DD-r²SCAN relaxation of the perfect supercell, and band edges in the primitive cell, in our DFT code (168 atoms): 27 s on one H200.", "HISS in our DFT code: both charges' relaxations, the points of both curves, and the searches for lower electronic states (167 atoms): 312 s on one H100.", "HISS relaxation of the perfect supercell, and band edges in the primitive cell, in our DFT code (168 atoms): 41 s on one H200.", "r²SCAN in our DFT code: both charges' relaxations, the points of both curves, and the searches for lower electronic states (167 atoms): 1,493 s on 32 vCPUs (Intel Xeon 6975P-C).", "r²SCAN relaxation of the perfect supercell, and band edges in the primitive cell, in our DFT code (168 atoms): 18 s on 32 vCPUs (AMD EPYC)."]}